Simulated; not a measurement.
{"material": "amorphous Hf₈₅Ti₁₅ oxide", "family": "amorphous high-κ oxides", "design": {"base": "Hf", "second": "Ti", "second_percent": 15, "third": null, "third_percent": 0, "fourth": null, "fourth_percent": 0, "nitrogen": 0}, "nominal_atomic_percent": {"Hf": 28.33, "O": 66.67, "Ti": 5.0}, "method": "One cell of this glass, which learned potentials quenched from the melt and DFT then relaxed. One cell's values scatter about the glass's. Springs kept the hot anions from pairing. So fast a quench leaves more disorder than a real glass has, and the composition may really crystallise or unmix. VASP then calculated the cells in r²SCAN+rVV10 at one k-point, without spin. A cell counts as relaxed if no force is over 0.15 eV/Å. A learned potential proposes how the ions follow a strain or a field, and directions in which it slides are pinned. That can leave one cell's modulus a fifth too high. The moduli are Voigt's averages, an upper bound. Neighbours are counted within 1.32 times the cation's usual distance to its three nearest anions, and their means are over the cations. The mean bond length averages each kind of bond's median. The formation energy is from the elements' crystals and molecules, whose runs had their own cutoff and k-meshes, with no correction. The electrons' responses are plain r²SCAN's. The spectrum is of independent electrons on a finer mesh, with the empty bands raised by HSE06's shift. Tauc's line is fitted where α is 30,000 to 200,000 per cm, and no gap is given where it ends well below the cells' lowest transitions. The index is at 633 nm, from ε∞ in a finite field, with that spectrum's dispersion.", "check_against_measurements": {"summary": "Against measurements on dense films and bulk glasses of oxides and oxynitrides, this method's mean error, and its root-mean-square error in a change, were: density 1% low and 5% (45 cases); Young's modulus 18% low and 21% (29 cases); index 1% high and 3% (34 cases); dielectric constant κ 3% low and 37% (76 cases); Tauc gap 13% low and 23% (31 cases, and 1 with no value). Over amorphous materials of all sorts, they were 1% high and 2% for 50 bond lengths, and 1% high and 13% for 53 coordination numbers. No formation energy or thermal conductivity was compared.", "properties": {"density": {"bar": "met", "least_change_taken_as_resolved": "12%"}, "Young's modulus": {"bar": "missed, with an error in a change of 21% (23% among films), against a bar of 11% and 64% for predicting no change", "least_change_taken_as_resolved": "26%"}, "refractive index": {"bar": "missed, with an error in a change of 4.1% among films, against a bar of 3.5% and 19% for predicting no change", "least_change_taken_as_resolved": "7%"}, "dielectric constant κ": {"bar": "missed, with an error in a change of 37% (45% among films), against a bar of 15% and 90% for predicting no change", "least_change_taken_as_resolved": "57%"}, "Tauc gap": {"bar": "missed, with an error in a change of 23%, against a bar of 9% and 39% for predicting no change", "least_change_taken_as_resolved": "26%"}, "mean bond length": {"bar": "missed, with an error in a change of 2.7% among films, against a bar of 2% and 22% for predicting no change", "least_change_taken_as_resolved": "4%"}, "mean coordination number": {"bar": "missed, with an error in a change of 13% (15% among films), against a bar of 10% and 69% for predicting no change", "least_change_taken_as_resolved": "17%"}}}, "atoms_in_the_cell": {"Hf": 28, "O": 66, "Ti": 5}, "density_g_per_cm3": 9.062, "youngs_modulus_gpa": 163.373, "mean_coordination": 6.424, "mean_bond_length_angstrom": 2.086, "formation_energy_ev_per_atom": -3.694, "bulk_modulus_gpa": 138.5, "shear_modulus_gpa": 62.672, "failures": [], "structure_from_the_learned_potential": {"cubic_cell_side_angstrom": 10.514, "positions_angstrom": {"Hf": [[5.439, 7.428, 2.332], [3.22, 8.648, 10.032], [2.872, 5.754, 4.641], [5.042, 4.236, 7.718], [2.136, 1.786, 9.492], [5.474, 2.414, 4.489], [6.153, 10.007, 9.989], [0.452, 0.257, 1.994], [2.534, 5.999, 1.502], [2.438, 8.932, 3.995], [6.991, 5.997, 9.798], [4.531, 7.46, 7.324], [1.821, 3.941, 7.322], [9.163, 9.332, 4.488], [10.514, 6.272, 9.867], [4.147, 0.766, 1.94], [0.884, 0.372, 6.186], [4.085, 0.69, 7.125], [7.395, 1.321, 2.04], [5.912, 9.429, 4.851], [5.048, 3.463, 0.42], [7.6, 0.696, 7.206], [7.223, 4.457, 2.795], [8.47, 8.47, 1.499], [1.177, 7.334, 6.976], [9.805, 6.053, 4.148], [9.302, 2.768, 5.136], [9.244, 3.326, 8.345]], "O": [[4.984, 8.575, 9.045], [8.746, 1.496, 9.014], [2.864, 7.648, 5.594], [8.371, 4.722, 4.735], [6.224, 3.821, 9.333], [3.177, 0.11, 8.963], [8.642, 7.073, 5.593], [5.789, 0.605, 3.224], [5.894, 1.334, 0.549], [2.217, 4.554, 2.995], [0.6, 0.99, 0.041], [2.109, 1.724, 7.28], [3.604, 4.706, 0.556], [6.611, 7.927, 0.656], [7.258, 8.909, 3.363], [5.74, 7.344, 5.57], [9.054, 0.209, 2.86], [6.902, 6.381, 3.301], [0.711, 1.915, 4.897], [0.871, 6.006, 5.449], [10.464, 3.964, 3.788], [2.69, 7.958, 8.152], [3.561, 1.99, 3.631], [9.619, 7.853, 3.139], [7.684, 9.374, 6.046], [2.398, 3.835, 5.356], [0.815, 2.235, 2.254], [1.113, 5.645, 8.19], [4.541, 9.777, 0.689], [0.643, 9.955, 3.969], [3.954, 7.365, 0.913], [1.806, 7.173, 3.237], [7.801, 10.276, 0.674], [5.157, 6.063, 8.759], [10.096, 7.634, 8.299], [5.772, 2.994, 2.299], [8.19, 9.661, 8.554], [2.408, 10.149, 2.16], [9.095, 5.292, 2.308], [5.88, 0.698, 8.339], [4.449, 8.882, 3.477], [0.654, 3.125, 8.963], [10.328, 3.678, 6.669], [8.581, 2.924, 1.484], [7.325, 7.25, 8.158], [0.355, 10.442, 8.176], [1.587, 7.327, 0.079], [3.371, 3.387, 8.697], [6.09, 0.805, 5.693], [5.836, 4.401, 4.506], [2.739, 10.376, 5.589], [0.681, 4.925, 0.775], [4.666, 2.619, 6.421], [4.795, 9.38, 6.597], [8.786, 4.997, 9.275], [8.828, 7.003, 0.187], [10.14, 9.372, 0.656], [7.99, 2.658, 6.819], [3.379, 2.046, 0.605], [4.157, 6.109, 3.118], [6.331, 5.172, 1.04], [7.611, 2.426, 3.9], [0.071, 8.826, 6.053], [9.29, 0.7, 5.76], [3.617, 5.489, 6.731], [6.694, 5.038, 6.887]], "Ti": [[6.884, 5.865, 5.357], [8.555, 8.103, 7.346], [10.195, 3.818, 1.894], [1.889, 2.927, 3.804], [9.771, 10.492, 9.541]]}}, "structure_relaxed_by_dft": {"cubic_cell_side_angstrom": 10.486, "positions_angstrom": {"Hf": [[5.425, 7.451, 2.326], [3.219, 8.624, 10.019], [2.888, 5.724, 4.64], [5.041, 4.222, 7.704], [2.12, 1.798, 9.482], [5.458, 2.414, 4.472], [6.145, 9.991, 9.936], [0.446, 0.254, 1.993], [2.541, 5.98, 1.5], [2.412, 8.892, 3.994], [6.981, 6.014, 9.797], [4.535, 7.444, 7.31], [1.811, 3.94, 7.304], [9.13, 9.295, 4.485], [0.014, 6.252, 9.847], [4.135, 0.744, 1.944], [0.87, 0.381, 6.166], [4.06, 0.705, 7.117], [7.369, 1.305, 2.032], [5.88, 9.419, 4.846], [5.044, 3.439, 0.409], [7.569, 0.708, 7.173], [7.199, 4.44, 2.778], [8.446, 8.44, 1.507], [1.184, 7.322, 6.967], [9.825, 6.042, 4.123], [9.276, 2.777, 5.114], [9.191, 3.326, 8.316]], "O": [[4.987, 8.557, 9.019], [8.714, 1.487, 8.968], [2.865, 7.626, 5.585], [8.37, 4.729, 4.715], [6.228, 3.784, 9.288], [3.168, 0.114, 8.962], [8.636, 7.088, 5.548], [5.787, 0.598, 3.219], [5.876, 1.331, 0.538], [2.271, 4.521, 2.989], [0.563, 1.004, 0.044], [2.083, 1.719, 7.27], [3.596, 4.687, 0.538], [6.602, 7.866, 0.635], [7.205, 8.874, 3.336], [5.719, 7.34, 5.538], [9.015, 0.191, 2.859], [6.887, 6.371, 3.275], [0.692, 1.912, 4.867], [0.886, 5.976, 5.464], [10.468, 3.969, 3.76], [2.696, 7.931, 8.143], [3.553, 1.949, 3.637], [9.599, 7.834, 3.124], [7.652, 9.36, 6.027], [2.4, 3.807, 5.346], [0.817, 2.226, 2.245], [1.123, 5.64, 8.184], [4.569, 9.72, 0.715], [0.631, 9.93, 3.966], [3.957, 7.333, 0.903], [1.76, 7.115, 3.251], [7.777, 10.236, 0.676], [5.153, 6.039, 8.746], [10.063, 7.608, 8.279], [5.743, 2.967, 2.301], [8.126, 9.632, 8.54], [2.388, 10.097, 2.135], [9.077, 5.272, 2.296], [5.847, 0.715, 8.31], [4.407, 8.892, 3.473], [0.636, 3.131, 8.949], [10.297, 3.675, 6.653], [8.555, 2.901, 1.473], [7.299, 7.219, 8.108], [0.349, 10.387, 8.158], [1.585, 7.322, 0.09], [3.376, 3.35, 8.676], [6.06, 0.816, 5.683], [5.822, 4.399, 4.471], [2.717, 10.337, 5.579], [0.697, 4.914, 0.783], [4.642, 2.627, 6.396], [4.775, 9.368, 6.588], [8.767, 4.994, 9.266], [8.827, 6.993, 0.19], [10.115, 9.345, 0.657], [7.952, 2.666, 6.78], [3.363, 2.025, 0.619], [4.148, 6.135, 3.116], [6.323, 5.119, 1.025], [7.591, 2.43, 3.888], [0.066, 8.809, 6.042], [9.255, 0.708, 5.761], [3.596, 5.473, 6.726], [6.666, 5.029, 6.829]], "Ti": [[6.886, 5.877, 5.316], [8.534, 8.095, 7.329], [10.166, 3.8, 1.871], [1.9, 2.914, 3.791], [9.741, 10.462, 9.525]]}}, "run_times": ["melt and quench on the learned potential PET-MAD-S 1.6 (with VASP's single points, to correct its pressure), 6 runs (99 atoms): 3,629 to 7,085 s each on 4 vCPUs (AMD EPYC, Intel Xeon).", "r²SCAN+rVV10 relaxation in VASP, 6 runs (99 atoms): 315 to 1,862 s each on 16 vCPUs (AMD EPYC, Intel Xeon).", "r²SCAN response to a field in VASP, 4 runs (99 atoms): 804 to 1,832 s each on 16 vCPUs (AMD EPYC, Intel Xeon).", "r²SCAN+rVV10 force constants in VASP, 4 runs (99 atoms): 613 to 1,265 s each on 16 vCPUs (AMD EPYC, Intel Xeon).", "r²SCAN+rVV10 elastic constants in VASP, 6 runs (99 atoms): 1,036 to 2,099 s each on 16 vCPUs (AMD EPYC, Intel Xeon).", "HSE06 levels in VASP, 4 runs (99 atoms): 167 to 254 s each on 16 vCPUs (AMD EPYC, Intel Xeon).", "r²SCAN optical spectrum in VASP, 4 runs (99 atoms): 536 to 884 s each on 16 vCPUs (AMD EPYC, Intel Xeon)."]}